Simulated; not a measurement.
{"formula": "Li2AgAsSe4", "space_group": "I-4", "property": "orbital make-up of the electronic states", "method": {"name": "r²SCAN+rVV10, with Löwdin's projections of the states", "program": "our DFT code", "known_error": "In our tests on 61 crystals, our DFT code and VASP agreed within 0.05 eV on a centre and 1 point on a share nine times in ten, but another choice of orbitals often changes a share by 10 to 60% of itself, and typically moves a centre by 0.1 eV, or by 0.3 for an early metal's d and 0.7 for a metal's p."}, "notes": ["Our DFT code projects the states on free atoms' orbitals, made orthogonal by Löwdin's method, and our own script averages over energy, so counts and shares are approximate.", "A shell's centre is the mean energy of the middle 80% of its filled states, over all its element's atoms, and its marks are the means around their 10% and 90% points. Its count includes its share of the bonds, so a formally empty shell has one too.", "Energies are from the valence-band top, and states are counted down to −12 eV, or −17 for As 4s, As 4p and Se 4p. A shell may have gaps between its marks, so its centre is a mean and needn't be a level. Weight in a distant band can pull a mark far out, and the centre too.", "The shares of the highest filled and the lowest empty state are means over any states that are degenerate with them. Those within 0.3 eV can differ, since a flatter band nearby can outweigh that state.", "The rest of the states lies in shells that aren't named, such as most elements' outer s, or in no orbital, as between the atoms. Most metals' empty p shells aren't projected on, so their neighbours' counts and shares take in part of that weight.", "These states are calculated without spin–orbit coupling, which would split Se 4p.", "The remaining notes are on the crystal's structure and ground state.", "r²SCAN+rVV10 puts Cu's and Ag's filled d levels too high, so such a compound's gap is typically 0.6 to 1.1 eV too narrow, and can close."], "structure": {"cell": {"a": 5.911, "c": 11.142}, "sites": [["Li", "2a", 0, 0, 0], ["Li", "2c", 0, 0.5, 0.25], ["Ag", "2b", 0, 0, 0.5], ["As", "2d", 0, 0.5, 0.75], ["Se", "8g", 0.2209, 0.2627, 0.8705]], "relaxed_in": "r²SCAN+rVV10", "starting_structure": "a calculated one from the Alexandria database"}, "values": {"filled_shells": {"Ag 4d": {"electrons_per_atom": 9.8, "centre_eV": -3.0, "lower_mark_eV": -3.9, "upper_mark_eV": -0.9}, "As 4s": {"electrons_per_atom": 1.5, "centre_eV": -12.37, "lower_mark_eV": -14.9, "upper_mark_eV": -8.9}, "As 4p": {"electrons_per_atom": 2.8, "centre_eV": null, "lower_mark_eV": null, "upper_mark_eV": -3.1}, "Se 4p": {"electrons_per_atom": 4.7, "centre_eV": -2.13, "lower_mark_eV": -4.9, "upper_mark_eV": -0.3}}, "shares_within_0.3_eV_of_the_valence_band_top_percent": {"Se 4p": 80, "Ag 4d": 17, "As 4p": 1, "the rest": 3}, "shares_within_0.3_eV_of_the_conduction_band_bottom_percent": {"Se 4p": 67, "As 4s": 21, "Ag 4d": 3, "the rest": 9}, "shares_of_the_highest_filled_state_percent": {"Se 4p": 81, "Ag 4d": 17, "the rest": 2}, "shares_of_the_lowest_empty_state_percent": {"Se 4p": 67, "As 4s": 21, "Ag 4d": 3, "the rest": 8}}, "ground_state": {"method": "r²SCAN+rVV10", "program": "our DFT code", "energy_above_hull_meV_per_atom": 53, "magnetic_order": "none"}, "notes_on_the_results": {"notes": ["Part of As 4p lies far down, among the s bands, which pull its lower mark down to −12.7 eV, and can pull its centre too, which comes out at −5.84 eV, so neither is given as a value."]}, "run_times": {"this_property": ["Our DFT code, r²SCAN+rVV10 single point with density of states (8 atoms, 5×5×5 k-mesh, 11×11×11 k-mesh for the density of states): 24 s on 16 vCPUs (Intel Xeon)."]}}